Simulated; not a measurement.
{"formula": "CaTi2O5", "space_group": "Pbam", "property": "point defect", "of": {"defect": "Ti on Ca's site"}, "method": {"name": "r²SCAN supercell at one k-point, searched from several starting structures in PBEsol, relaxed in VASP, given its energies by single points in our DFT code, corrected for its size, and set against HSE06's band edges", "program": "VASP 6.6.1 for the supercells' structures, with our DFT code for their energies, our DFT code for the band edges and the permittivity, and pydefect 0.10.1 for the correction", "known_error": "This sort of defect wasn't checked systematically, but donors' levels deeper than 0.1 eV were 0.4 eV from measured ones on average, and anion vacancies' 0.6 eV; formation energies were 0.5 eV off for Schottky and Frenkel pairs, nearly all in halides, and a like calculation of neutral oxygen vacancies was 0.8 eV off. All those tests but the oxygen vacancies' had VASP's energies for the supercells, and not our DFT code's. The cells weren't relaxed again in our DFT code, which would usually change the energies only slightly. A capture's relaxation and emission peak are more sensitive to that."}, "notes": ["Charges from +3 to 0 were calculated, in a supercell of 64 atoms whose images lie 9.6 Å apart. There, at one mean-value k-point, away from Γ, VASP relaxed 13 defect structures with PBEsol, and then, with r²SCAN, the best at each charge that the defect held. A relaxation stops, often at its first step in the second functional, once it is predicted to gain under 4 meV more in the first or 8 meV in the second, and that gain is counted. One that runs out of steps may have up to 50 meV left. The size correction (after Kumagai and Oba) uses a static permittivity of 15 to 44 by axis.", "Where Ti has a partly filled d or f shell, its levels are less sure, since r²SCAN misplaces such a shell.", "Each charge's spin was chosen at a k-point that splits degenerate levels, and in PBEsol unless another came close there, so a higher one may be the true one. Only the nearest neighbours are listed, so longer bonds may be left out. In such a compound of Ti, HSE06's gap may be too wide as well as too narrow, and the levels' depths err with it. The edges' error also passes into the formation energies of charged states, and of those with a shallow or localised carrier.", "The remaining notes are on the crystal's structure and ground state.", "In a wide-gap oxide of Ti, V, Nb, Ta, Mo or W, the gap in r²SCAN is typically 0 to 15% below the measured edge of absorption, by our tests."], "caution": "Some of these results are doubtful; see the notes after them.", "values": {"host_band_gap_eV": 4.29, "stable_charges": [3, 2, 1, 0], "further_charges_may_be_stable": true, "transition_levels": [{"charges": "+3/+2", "above_valence_band_eV": 1.14, "below_conduction_band_eV": 3.15}, {"charges": "+2/+1", "above_valence_band_eV": 3.56, "below_conduction_band_eV": 0.74, "kind": "electron localised at the defect"}, {"charges": "+1/0", "above_valence_band_eV": null, "below_conduction_band_eV": null}], "formation_energy_with_fermi_level_at_valence_band_top_eV": {"+3": -7.54, "+2": -6.39, "+1": -2.84, "0": null}, "formation_energy_with_fermi_level_in_mid_gap_eV": -2.1, "growth_for_these_energies": {"favours_the_defect": "most", "chemical_potentials_from_elements_at_0_K_eV": {"Ti": -1.58, "Ca": -2.98}, "in_equilibrium_with": ["solid CaTiO₃ from the Materials Project", "solid Ti₄O₇ from the Materials Project"]}, "opposite_growth": {"chemical_potentials_from_elements_at_0_K_eV": {"Ti": -7.83, "Ca": -6.1}, "in_equilibrium_with": ["O₂ gas at 1000 K and 1 bar", "solid CaTiO₃ from the Materials Project"], "adds_to_formation_energy_eV": 3.13}, "unpaired_electrons": {"+3": 1, "+2": 0, "+1": 1}, "capture_of_a_carrier": {"charge_before": 3, "captures": "electron", "zero_phonon_line_eV": 3.15, "relaxation_energy_eV": 1.31, "mean_phonon_energy_meV": 59, "huang_rhys_factor": 22.1, "classical_barrier_to_nonradiative_capture_eV": 0.65, "emission_peak_if_radiative_eV": 1.84, "emission_width_at_300_K_eV": 0.72}}, "structure": {"cell": {"a": 7.559, "b": 8.531, "c": 5.854}, "sites": [["Ca", "4g", 0.1362, 0.3353, 0], ["Ti", "4e", 0, 0, 0.2407], ["Ti", "4h", 0.1152, 0.6424, 0.5], ["O", "4f", 0, 0.5, 0.2871], ["O", "4g", 0.1566, 0.0564, 0], ["O", "4h", 0.1585, 0.0742, 0.5], ["O", "8i", 0.1046, 0.7946, 0.2606]], "relaxed_in": "r²SCAN", "starting_structure": "a guess, made by putting other elements into another crystal's structure, and relaxing or resizing it with learned potentials"}, "ground_state": {"method": "r²SCAN", "program": "our DFT code", "energy_above_hull_meV_per_atom": 0, "magnetic_order": "none"}, "notes_on_the_results": {"notes": ["Aligned by the mean electrostatic potential, HSE06's valence-band top lies 0.66 eV below r²SCAN's, and its conduction-band bottom 0.56 eV above r²SCAN's, whose gap is 3.07 eV with the supercell's settings. Unless it is said below, a deep level stays put while those edges move, so its depth changes by that edge's shift.", "The formation energies and levels are from single points in our DFT code with r²SCAN, at the same k-point, on the structures that VASP relaxed: the perfect cell's and the defect's at charges of +3, +2, +1 and 0, and also as the trapped electron distorts it. The elements' energies are our DFT code's too, as the chemical potentials are. The structures, the spins, the orbitals that decide which states count, the band masses and the relaxation that follows a capture are VASP's. So are r²SCAN's own gap and band edges above, and the energy by which the perfect crystal traps a carrier, which therefore compares only roughly with the energies here.", "At the level (+2/+1) the electron is localised on a single Ti (one with 5 O neighbours). Its energy is taken from the orbital that it fills, in the distorted cell with that orbital empty, since r²SCAN would spread it out, and moves with the conduction-band bottom from r²SCAN to HSE06. The level (+1/0) isn't given: a further electron may well be held like the one before it, but this method can't show how deeply. It isn't known whether the defect can turn negative.", "At a charge of +2, it has 5 O at 1.83 to 2.09 Å, where Ca had 8 O at 2.38 to 2.62 Å (of which 3 O are now 2.85 to 3.44 Å away), and lies 0.6 Å off the site, and one O atom has moved 0.8 Å towards the defect's site. At a charge of +3, with one unpaired electron and 85% of the atoms' spin on two O, it has 5 O at 1.81 to 2.03 Å, where Ca had 8 O at 2.38 to 2.62 Å (of which 3 O are now 2.86 to 3.41 Å away), and lies 0.6 Å off the site, and one O atom has moved 0.9 Å towards the defect's site. At a charge of +1 the defect has the localised electron. 84% of its orbital is on one Ti. The Ti's 5 bonds to O, of 1.83 to 2.09 Å, lengthen by between 0.03 and 0.18 Å.", "At a charge of +3 the defect can capture an electron from the conduction-band bottom, which frees 3.15 eV. The atoms then move, by 2.5 amu^½ Å in mass-weighted distance, and give 1.31 eV to phonons, so the emission peaks at 1.84 eV. Of that relaxation, 0.23 eV is the correction for the cell's size, mostly for the ions' polarisation beyond it. The motion and its forces are only those within the cell. By the forces that set off that motion, the phonons' mean energy is 59 meV, and so the Huang–Rhys factor is 22. That makes the band 0.65 eV wide at half its height in the cold, and 0.72 eV at 300 K. The two states' parabolas cross 0.65 eV up, which is the classical barrier to capture without light. Any error in HSE06's gap passes into these energies. Stiff modes rule the phonons' mean energy, so the Huang–Rhys factor is a lower bound. This isn't the light of a transition within Ti's own d or f shells, which wasn't calculated. The electron is taken from its band's edge, though by this method it first traps itself in this crystal, by 0.43 eV, which would lower the zero-phonon line by as much. In our tests in GaN, this method's emission peaks were 0.15 to 0.9 eV too low.", "These further numbers aren't settled. A state at a charge of 0 isn't counted, since this method can't put a further, loosely held electron on the same footing as the trapped first one. If it is counted, then by r²SCAN's own states, at +3, +2, +1 and 0, without the trapped one, (+1/0) lies 0.08 eV inside the conduction band. A carrier in a wide orbital is counted from its band edge there, and moves with it from r²SCAN to HSE06. The energy of so spread an electron depends on the cell. At its one k-point, the perfect crystal's lowest empty level lies 0.03 eV above the conduction-band bottom.", "By this method an electron also traps itself in the perfect crystal, by 0.43 eV, so no more than the rest of its depth binds it to the defect.", "These numbers aren't settled, and are only for information. With the Fermi level at the valence-band top, the formation energy came out at 1.41 eV or less at a charge of 0. A bound isn't a run's energy, but that of the next charge with a weakly bound carrier added.", "O₂ is taken as no richer than at 1000 K and 1 bar, and all else is at 0 K. With the Fermi level less than 3.20 eV above the valence-band top its energy is below zero, so it would form until it had pushed the Fermi level back."]}, "run_times": {"this_property": ["Our DFT code, r²SCAN single point (32 atoms, 24 k-points): 18 s on 4 vCPUs (AMD EPYC).", "Our DFT code, HSE06 single point with band energies (32 atoms, 16 k-points, bands at 4 k-points): 3.1 min on 16 vCPUs (AMD EPYC).", "Our DFT code, r²SCAN single point with band energies (32 atoms, 54 k-points, bands at 4 k-points): 24 s on 4 vCPUs (AMD EPYC).", "Our DFT code, r²SCAN DFPT Γ-point phonons, permittivity and Born charges with their ground state (32 atoms, 24 k-points, further k-points of its own for the field's response): 92 s on 16 vCPUs (AMD EPYC).", "pydefect, finite-size charge corrections, 21 runs: 2 to 5 s each on 4 vCPUs, summing to 59 s.", "Our DFT code, r²SCAN single point, 6 runs (64 atoms, 1 k-point): from 18 s to 46 s (spin-polarised, charged cell) on 4 vCPUs (Intel Xeon), summing to 3.0 min.", "Our DFT code, r²SCAN single point with band energies (32 atoms, 54 k-points, bands at 12 k-points): 58 s on 4 vCPUs (Intel Xeon).", "Its runs, timed or not, include those on the perfect crystal, and any on an element, but not those behind its hull of competing phases."]}}